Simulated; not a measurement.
{"formula": "La2HfO5", "space_group": "Cmcm", "property": "lattice thermal conductivity", "of": {"temperature_K": 300}, "method": {"name": "the phonons' Boltzmann equation with three-phonon, four-phonon and isotope scattering, and wave-like tunnelling between branches, on forces from r²SCAN", "program": "The DFT code, phono3py 4.13 and FourPhonon 1.3, with our own scripts for the force constants", "known_error": "In our test of r²SCAN near 300 K on 44 crystals that are bonded in three dimensions, it lay typically 13% above single crystals' measured values and 50% above polycrystals', and one in ten was off by a factor of 2."}, "notes": ["The crystal is taken as perfectly ordered, and any mixing of its elements on one kind of site, as in a solid solution, would usually lower the conductivity, and greatly if their masses differ widely.", "The conductivity is a mean over directions, for the perfect lattice as it is at 0 K, whether or not that survives to this temperature.", "The force constants were fitted to the forces in 86 randomly displaced supercells, with Born charges found by perturbation theory with r²SCAN.", "The strongest bonds set the cubic forces' share, which says little of a loosely held atom.", "The carriers' medians are weighted by the heat that each mode carries, and that of the free path needn't be the product of the other two. These medians follow whichever modes still carry the heat, so more scattering can raise them.", "Branches are counted from the lowest at each wavevector.", "The phonons' mesh has 550 wavevectors, and a listed mode's share of the heat is that of all its equivalent wavevectors together. The modes nearest Γ also stand for the longer waves that the mesh misses, so their shares, and those of the lowest frequencies, depend on the mesh.", "Tunnelling between branches is in the conductivity, and is left out of the shares of the heat and of the medians.", "Wavevectors q are in the reciprocal axes of the conventional cell. After ≡ comes the shortest equivalent one.", "The values leave out spin–orbit coupling.", "The remaining notes are on the crystal's structure and ground state.", "The gap in r²SCAN is typically 20 to 30% too narrow, by our tests."], "caution": "Some of these results are doubtful; see the notes after them.", "values": {"conductivity_W_per_m_K": 5.6, "conductivity_by_axis_W_per_m_K": {"a": 6.2, "b": 3.9, "c": 6.6}, "isotopically_pure_conductivity_W_per_m_K": 5.6, "conductivity_in_100_nm_grains_W_per_m_K": 4.0, "conductivity_by_axis_within_one_100_nm_grain_W_per_m_K": {"a": 4.8, "b": 2.8, "c": 4.5}, "frequency_below_which_heat_is_carried_in_100_nm_grains_cm-1": {"50%": 71, "90%": 212}, "percent_of_heat_by_the_lowest_three_branches_in_100_nm_grains": 49, "lattice_thermal_diffusivity_mm2_per_s": 2.9, "isochoric_heat_capacity_MJ_per_m3_K": 1.95, "heat_carriers": {"median_free_path_nm": 31, "median_speed_km_per_s": 2.5, "median_lifetime_ps": 8.8, "percent_of_heat_capacity_that_carries_half_the_heat": 1.6}, "frequency_below_which_heat_is_carried_cm-1": {"50%": 54, "90%": 175}, "percent_of_heat_by_frequency_cm-1": {"0 to 50": 47, "50 to 100": 28, "100 to 150": 12, "150 to 200": 6, "200 to 250": 2, "250 to 300": 1, "300 to 350": 2, "over 350": 3}, "percent_of_heat_by_branch": {"1": 25, "2": 23, "3": 12, "4": 7, "5": 5, "6": 2, "7 to 48": 25}, "modes_that_carry_the_most_heat": [{"branch": 2, "at": "q = (0, 1/5, 1/5)", "equivalent_wavevectors": 4, "frequency_cm-1": 26, "speed_km_per_s": 3.1, "lifetime_ps": 100, "percent_of_heat": 3.3}, {"branch": 1, "at": "q = (1/11, 1/5, 1/5)", "equivalent_wavevectors": 8, "frequency_cm-1": 29, "speed_km_per_s": 3.1, "lifetime_ps": 40, "percent_of_heat": 2.3}, {"branch": 2, "at": "q = (1/11, 0, 0)", "equivalent_wavevectors": 2, "frequency_cm-1": 18, "speed_km_per_s": 2.5, "lifetime_ps": 150, "percent_of_heat": 2.2}, {"branch": 2, "at": "q = (0, 0, 1/5)", "equivalent_wavevectors": 2, "frequency_cm-1": 15, "speed_km_per_s": 2.5, "lifetime_ps": 190, "percent_of_heat": 2.1}, {"branch": 1, "at": "q = (0, 1/5, 1/5)", "equivalent_wavevectors": 4, "frequency_cm-1": 15, "speed_km_per_s": 2.4, "lifetime_ps": 100, "percent_of_heat": 1.9}, {"branch": 1, "at": "q = (1/11, 1/5, 0)", "equivalent_wavevectors": 4, "frequency_cm-1": 23, "speed_km_per_s": 2.4, "lifetime_ps": 62, "percent_of_heat": 1.3}, {"branch": 2, "at": "q = (1/11, 1/5, 1/5)", "equivalent_wavevectors": 8, "frequency_cm-1": 30, "speed_km_per_s": 2.8, "lifetime_ps": 26, "percent_of_heat": 1.2}, {"branch": 3, "at": "q = (0, 0, 1/5)", "equivalent_wavevectors": 2, "frequency_cm-1": 34, "speed_km_per_s": 5.6, "lifetime_ps": 20, "percent_of_heat": 1.1}], "heat_capacity_weighted_anharmonic_linewidth_percent_of_frequency": 2.5, "cubic_forces_at_classical_thermal_displacements_percent_of_harmonic": 15, "four_phonon_percent_of_heat_carrying_phonons_scattering": 7, "tunnelling_percent_of_conductivity": 6}, "structure": {"cell": {"a": 4.194, "b": 12.028, "c": 11.141}, "sites": [["La", "8f", 0, 0.1386, 0.0719], ["Hf", "4c", 0, 0.8311, 0.25], ["O", "4c", 0, 0.2839, 0.25], ["O", "8f", 0, 0.0504, 0.6204], ["O", "8f", 0, 0.2807, 0.5966]], "relaxed_in": "r²SCAN", "starting_structure": "a calculated one from the Materials Project"}, "ground_state": {"method": "r²SCAN", "program": "dft", "energy_above_hull_meV_per_atom": 107, "magnetic_order": "none"}, "notes_on_the_results": {"notes": ["The conductivity would be 8% higher without four-phonon scattering, and 4% lower in the relaxation-time approximation.", "Our own correction for the longest sound waves, which phono3py's mesh samples poorly, gives 10% of the conductivity.", "The grains' walls are taken to scatter every phonon. The conductivity in grains includes 0.34 W/(m K) of tunnelling, which was calculated again with the walls' scattering added to the modes' widths. The values by axis within one grain include tunnelling.", "Tunnelling isn't calculated again for the mean values without four-phonon scattering and with one isotope of each element, but is held at 0.34 W/(m K).", "By the fitted force constants, the lowest optical mode at Γ is 54 cm⁻¹, moving the atoms mostly along a, with 78% of its kinetic energy on Hf, 12% on La and 10% on O; and the lowest mode of the waves that double the cell, at the zone-boundary point q = (1, 0, 0) ≡ (0, 1, 0), is 7 cm⁻¹, moving the atoms mostly along a, with 51% of its kinetic energy on La, 34% on Hf and 14% on O. Under 40 cm⁻¹ the fit can be off by tens of cm⁻¹, and can hide a weak instability. A mode can be low because its atoms are heavy, so these shares needn't show which atom is held most loosely.", "In its harmonic spectrum, by frozen waves, a mode at Γ or on the zone's boundary is too soft, beside the calculation's noise, to be sure of its frequency or that it's real.", "The remaining notes are on the crystal's structure and ground state.", "Another structure of this formula, one from the Materials Project in space group Pnma, lies 80 meV per atom below the crystal."]}, "run_times": {"this_property": ["Drawing of randomly displaced supercells: 1 s on 4 vCPUs (AMD EPYC).", "r²SCAN single point, 34 runs: from 9 s (64 atoms, 4 k-points) to 47 s (80 atoms, 2×2×2 k-mesh) on 16 vCPUs (Intel Xeon), summing to 9.7 min.", "r²SCAN single point, 56 runs: from 14 s (48 atoms, 2 k-points) to 57 s (80 atoms, 2 k-points) on 4 vCPUs (Intel Xeon), summing to 29 min.", "r²SCAN DFPT permittivity and Born charges with their ground state (16 atoms, 40 k-points, further k-points of its own for the field's response): 28 s on 16 vCPUs (Intel Xeon).", "phono3py and FourPhonon, phonon Boltzmann transport with three-phonon scattering and randomly sampled four-phonon processes, after a fit of force constants to given forces (16 atoms, 550 three-phonon q-points): 3.2 min on 16 vCPUs (AMD EPYC).", "Together these used 5.5 vCPU-hours."]}}